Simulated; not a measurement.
{"formula": "IrSbSe", "space_group": "P2_13", "property": "point defect", "of": {"defect": "interstitial H"}, "method": {"name": "DD-RSH-CAM supercell at one k-point, with the atoms held where r²SCAN left them after a search in PBEsol, and corrected for its size", "program": "VASP 6.6.1, with our DFT code for the band gap and the permittivities, our DFT code for the step to the valence-band top, and pydefect 0.10.1 for the correction", "known_error": "Hydrogen's levels were 0.13 eV from measured ones on average in eight semiconductors. Any check of this hybrid's levels against measurement, here or in the notes, used r²SCAN's step from the supercell's highest filled level to the valence-band top. None was repeated with the hybrid's own step, which is used here. That step is calculated in our DFT code, and is taken to be the same in VASP."}, "notes": ["Only its likeliest places were calculated, so a lower one may have been missed. Only the nearest neighbours are listed, so longer bonds may be left out.", "The remaining notes are on the crystal's structure and ground state.", "The gap in r²SCAN is typically 20 to 30% too narrow, by our tests."], "caution": "Some of these results are doubtful; see the notes after them.", "structure": {"cell": {"a": 6.229}, "sites": [["Ir", "4a", 0.254, 0.254, 0.254], ["Sb", "4a", 0.626, 0.626, 0.626], ["Se", "4a", 0.8703, 0.8703, 0.8703]], "relaxed_in": "r²SCAN", "starting_structure": "a calculated one from the Materials Project"}, "values": {"host_band_gap_eV": 1.71, "stable_charges": [1, -1], "transition_levels": [{"charges": "+1/-1", "above_valence_band_eV": 1.31, "below_conduction_band_eV": 0.4}]}, "ground_state": {"method": "r²SCAN", "program": "our DFT code", "energy_above_hull_meV_per_atom": 0, "magnetic_order": "none"}, "notes_on_the_results": {"notes": ["Charges from +1 to −1 were calculated, in a supercell of 48 atoms whose images lie 10.8 Å apart. There, at one mean-value k-point, away from Γ, VASP relaxed 13 defect structures with PBEsol, and then, with r²SCAN, the best at each charge that the defect held. A relaxation stops, often at its first step in the second functional, once it is predicted to gain under 4 meV more in the first or 8 meV in the second, and that gain is counted. One that runs out of steps may have up to 50 meV left. The size correction (after Kumagai and Oba) uses a static permittivity of 20.", "VASP then ran DD-RSH-CAM on three of the defect's structures and on the perfect cell, with the atoms held. Those are the states that were stable in r²SCAN or might become so, and the hybrid hasn't tested any other charge. The valence-band top is the perfect cell's highest level, moved by DD-RSH-CAM's own step from its k-point to the true top, and the gap of 1.7 eV is DD-RSH-CAM's by our DFT code. These values leave out spin–orbit coupling, which narrows the ground state's gap by 0.07 eV. The step from the perfect cell's highest filled level to the valence-band top is 0.34 eV, by two DD-RSH-CAM runs in our DFT code on r²SCAN's structures: the perfect supercell at its one k-point, and the crystal's own cell on a k-mesh. Having only one k-point shifts that level, usually downwards through the exact exchange, and counting the step from it cancels that error. DD-RSH-CAM's share of exact exchange falls from 100% at short range to 6% at long range, which is the inverse of the crystal's electronic permittivity, and is half way between at 0.4 Å. Where a band edge is made of d levels whose shell isn't full, DD-RSH-CAM's gap can be far too wide: by 1 to 3 eV in the monoxides from MnO to NiO (Liu et al., 2020, J. Phys.: Condens. Matter 32, 015502). In our tests it is 0.7 eV too wide in TiO₂, whose shell is empty, and in LiCoO₂, whose cobalt has no moment, it is 6.5 eV where HSE06 gives 4.2.", "As the Fermi level rises through the gap, the defect's charge goes from +1 to −1. (+1/−1) lies 1.31 eV above the valence-band top and 0.40 eV below the conduction-band bottom. It takes more than one electron at once (negative U), and there the charge 0 lies 0.33 eV higher.", "Counting from the valence-band top, the study from r²SCAN's energies, in HSE06's gap of 1.9 eV, has (+1/−1) at 1.48 eV. That puts (+1/−1) 0.42 eV below HSE06's conduction-band bottom.", "At a charge of +1, it has 1 Ir at 1.56 Å. At a charge of −1, it has 1 Sb at 1.79 Å and 1 Ir at 1.99 Å.", "Another form of this crystal is 2 meV per atom lower, so this one may be unstable to a distortion that this supercell can't hold."]}, "run_times": {"this_property": ["Our DFT code, r²SCAN DFPT permittivity and Born charges with their ground state (12 atoms, 54 k-points, further k-points of its own for the field's response): 28 s on 16 vCPUs (AMD EPYC).", "Our DFT code, RPA@r²SCAN dielectric matrix at one q-point with its ground state (12 atoms, 4 k-points, 1,008 empty bands, 150 eV screening cutoff): 23 s on 16 vCPUs (AMD EPYC).", "Our DFT code, DD-RSH-CAM single point (12 atoms, 54 k-points): 66 s on 16 vCPUs (AMD EPYC).", "Our DFT code, DD-RSH-CAM's screened stand-in single point with band energies (12 atoms, 54 k-points, bands at 4 k-points): 2.0 min on 16 vCPUs (AMD EPYC).", "Our DFT code, r²SCAN single point (12 atoms, 54 k-points): 10 s on 4 vCPUs (AMD EPYC).", "Our DFT code, HSE06 single point with band energies (12 atoms, 54 k-points, bands at 4 k-points): 95 s on 16 vCPUs (AMD EPYC).", "Our DFT code, r²SCAN single point with band energies (12 atoms, 5×5×5 k-mesh, bands at 4 k-points): 13 s on 4 vCPUs (AMD EPYC).", "Our DFT code, r²SCAN DFPT Γ-point phonons, permittivity and Born charges with their ground state (12 atoms, 54 k-points, further k-points of its own for the field's response): 41 s on 16 vCPUs (AMD EPYC).", "pydefect, finite-size charge corrections, 15 runs: 2 to 3 s each on 4 vCPUs, summing to 32 s.", "Our DFT code, DD-RSH-CAM single point of the perfect supercell for the step to the valence-band top (48 atoms, 1 k-point): 48 s on 16 vCPUs (Intel Xeon).", "Our DFT code, DD-RSH-CAM single point with band edges for the step to the valence-band top (12 atoms, 64 k-points): 2.5 min on 16 vCPUs (Intel Xeon).", "Its runs, timed or not, include those on the perfect crystal, and the semilocal search for the defect's structures."]}}